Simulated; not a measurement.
{"material": "amorphous SiO₂/largely crystalline HfO₂ with an oxide layer of 50% Ga and 50% Sn", "family": "dipole layers between amorphous silica and largely crystalline hafnia", "design": {"dopant": "Sn", "codopant": "Ga", "share": 50}, "added_cations_1e14_per_cm2": {"Ga": 3.63, "Sn": 3.63}, "method": "Learned potentials made this structure. NEP89 quenched the two films, and PET-MAD relaxed them, and then, with every mass set to 25 u, melted the middle of the stack at 5000 K, held it at 3200 K for 4.5 ps, cooled it to 1400 K in 9 ps and then to 100 K, and relaxed it. r²SCAN at 500 eV (PAW, Γ point, dipole correction) then relaxed it for up to 12 steps, towards 0.12 eV/Å. Atoms tagged 0 stayed where the potentials put them, and those tagged 2 moved as one body. The undoped stacks' and crystalline oxides' values were calculated beforehand in the DFT code, with the same PAW files. A threshold shift is the vacuum step of a blank, which is the same stack with a layer of HfO₂, less this stack's.", "check_against_measurements": "This method missed its check: for six elements, differences between mean shifts were 0.32 V off, where 0.25 was allowed and predicting no change gives 0.44. That supports a large change's direction, and not its size. The other quantities are unchecked. No measured shift was compared for Ga. No measured shift was compared for Sn.", "limits": "There is no silicon channel, gate metal or fixed charge, and the layer was put at the interface by hand. The potentials have no explicit long-range electrostatics. PET-MAD's energies favour large dipoles more than r²SCAN's do, so it probably exaggerates differences between layers. The slab's free faces can set its gap. The melt's height is fixed by an assumed volume for each oxide, which the added thickness mostly repeats.", "note": "This is one small glass. Its step scatters from glass to glass by 0.6 to 1.2 V, depending on the layer, so only the mean of many is a prediction. A state's shares are as the DFT code divides it among the atoms, and another division would give other shares.", "zero_of_the_shifts": "The blank only adds HfO₂ to HfO₂, which should shift nothing, yet its vacuum step lies 0.26 ± 0.05 V from that of the stack with no layer, for an unknown cause. So the zero of these shifts is unsure by about that much, and those from the blank were mostly more negative than the measured ones.", "threshold_shift_of_all_cells_V": {"mean": 0.035, "standard_error": 0.071, "cells": 122, "mean_from_the_stack_with_no_layer": 0.296}, "r2SCAN": {"vacuum_step_hafnia_less_silica_eV": -2.405, "slab_gap_eV": 2.859, "highest_filled_state_shares": {"Si": 0.0, "O": 0.95, "Hf": 0.03, "Ga": 0.02, "Sn": 0.01}, "lowest_empty_state_shares": {"Si": 0.0, "O": 0.51, "Hf": 0.11, "Ga": 0.01, "Sn": 0.37}, "threshold_shift_V": 0.789, "largest_force_left_eV_per_angstrom": 0.526, "dopants": {"Ga": {"effective_coordination_number": 3.96, "oxygen_bond_angstrom": 1.874, "share_of_its_oxygens_on_Si": 0.29, "share_of_its_oxygens_on_Hf": 0.5}, "Sn": {"effective_coordination_number": 5.03, "oxygen_bond_angstrom": 2.04, "share_of_its_oxygens_on_Si": 0.11, "share_of_its_oxygens_on_Hf": 0.67}}, "Si_O_Si_bridges": 45, "oxygens_on_one_Si": 6, "O_O_bonds": 0}, "structure_from_the_learned_potentials": {"cell_angstrom": [10.5, 10.5, 29.0], "elements": "Si O Si O O O O O O Si O O O O Si Si O Si O Si O O O O Si O Si Si O O Si O O Si Si Si O O O Si O Si O O O Si Si Si Si O O O O O O O O O O O Si Si O O Si O O Si O O O O Hf O O O O O O O O O O O Hf Hf Hf O Hf O O O O O Hf Hf O O Hf O Hf O O O Hf O O O O Hf Hf O O Hf O O O O Hf Hf O O Hf Hf O O Hf O O Hf O O O Hf Hf O O O Hf O Hf O Hf O O O Ga O O O Ga O Sn O O O Ga Ga Sn O Sn O O O O Sn", "tags": "1110101011001010111000011000011000001001101011011110011011100010000111001111212221121112122211122121222212112221222121112112111221111221122122221111111111111111111111", "positions_angstrom": [[5.375, 8.429, 11.874], [10.487, 0.908, 10.266], [2.968, 9.812, 11.345], [9.895, 1.526, 6.193], [3.796, 0.656, 11.014], [2.95, 8.216, 5.471], [3.937, 8.995, 12.382], [3.954, 6.67, 8.895], [6.071, 4.402, 12.123], [7.032, 3.124, 11.754], [7.539, 0.433, 5.424], [5.524, 9.154, 5.396], [10.18, 9.08, 17.395], [8.316, 4.594, 7.836], [7.99, 9.53, 11.376], [4.426, 3.384, 8.718], [9.385, 5.143, 14.601], [7.22, 4.462, 9.037], [1.814, 2.696, 10.458], [0.412, 2.685, 6.736], [1.203, 8.597, 7.382], [1.874, 0.763, 8.36], [1.94, 2.366, 6.319], [7.657, 10.348, 10.015], [8.268, 6.464, 10.864], [10.326, 4.081, 6.171], [7.068, 9.426, 5.866], [8.041, 10.284, 8.465], [0.317, 2.795, 8.364], [5.374, 8.395, 10.226], [0.122, 0.5, 11.831], [9.375, 7.399, 7.416], [2.1, 6.208, 6.965], [9.219, 7.242, 5.799], [4.06, 9.236, 6.125], [2.875, 1.327, 7.17], [8.296, 3.0, 12.717], [3.12, 4.274, 8.39], [8.546, 5.795, 5.474], [4.414, 2.064, 11.542], [6.655, 9.36, 12.287], [1.636, 7.568, 6.192], [8.346, 8.059, 10.819], [5.764, 4.244, 8.365], [7.518, 3.347, 10.19], [6.469, 5.721, 12.944], [8.265, 1.59, 6.301], [4.147, 8.254, 9.16], [0.534, 6.749, 10.511], [3.465, 2.681, 12.702], [5.991, 1.873, 11.954], [0.289, 7.352, 5.266], [3.415, 0.221, 6.126], [7.2, 5.909, 9.802], [0.912, 7.101, 12.049], [9.588, 9.929, 8.13], [9.706, 5.817, 10.541], [4.518, 3.04, 10.262], [9.244, 10.198, 12.167], [7.849, 1.303, 7.88], [10.303, 8.498, 8.179], [2.657, 5.803, 8.44], [1.608, 5.928, 9.655], [7.112, 9.356, 7.498], [8.732, 4.411, 6.292], [4.313, 8.902, 7.676], [8.168, 8.371, 5.264], [1.038, 1.789, 9.395], [2.89, 8.926, 9.97], [0.174, 8.098, 9.688], [4.19, 2.051, 7.816], [7.878, 3.098, 5.8], [2.436, 0.927, 19.493], [2.61, 7.289, 17.652], [0.88, 5.866, 19.994], [4.226, 6.389, 15.636], [0.74, 4.21, 23.735], [5.246, 3.35, 19.128], [4.242, 4.21, 23.735], [0.741, 9.459, 23.735], [9.493, 1.801, 21.726], [9.127, 6.582, 17.32], [9.334, 7.921, 14.337], [7.741, 9.458, 23.734], [9.56, 9.821, 19.212], [5.008, 7.729, 17.05], [7.004, 4.442, 18.744], [4.243, 9.458, 23.735], [2.238, 7.372, 19.647], [5.992, 9.776, 21.915], [5.99, 1.803, 21.726], [9.493, 9.775, 21.914], [7.828, 0.278, 20.093], [8.629, 10.423, 15.731], [1.72, 9.204, 16.725], [2.491, 8.308, 23.306], [4.238, 7.018, 23.673], [5.029, 2.666, 15.658], [9.492, 3.059, 23.308], [7.598, 5.931, 20.035], [4.242, 5.643, 22.205], [7.744, 4.209, 23.736], [7.744, 7.017, 23.676], [4.243, 1.769, 23.682], [9.54, 6.591, 19.304], [2.491, 4.528, 21.917], [6.677, 8.26, 16.323], [3.531, 4.451, 17.087], [9.492, 4.523, 21.913], [5.992, 3.058, 23.309], [9.492, 8.308, 23.306], [1.461, 2.924, 19.457], [0.742, 7.017, 23.679], [4.243, 0.396, 22.21], [2.486, 7.054, 21.721], [3.625, 5.676, 19.899], [0.742, 1.768, 23.681], [5.053, 8.141, 19.054], [8.636, 8.514, 16.025], [5.494, 4.595, 16.012], [2.494, 1.806, 21.727], [8.201, 8.274, 19.397], [9.861, 2.571, 19.617], [2.492, 3.06, 23.31], [0.904, 4.782, 16.871], [0.483, 0.55, 20.152], [3.266, 3.945, 18.918], [5.993, 4.526, 21.917], [5.993, 7.052, 21.723], [6.195, 1.42, 19.566], [5.81, 5.845, 17.706], [3.834, 9.629, 16.383], [7.42, 4.056, 16.831], [7.743, 0.393, 22.208], [0.741, 5.645, 22.206], [9.656, 1.282, 18.145], [6.048, 0.73, 17.77], [7.742, 1.767, 23.677], [0.743, 0.396, 22.209], [0.323, 8.215, 19.704], [7.744, 5.643, 22.206], [9.495, 7.051, 21.723], [5.992, 8.308, 23.305], [2.493, 9.78, 21.918], [9.742, 2.791, 15.548], [1.134, 0.388, 16.055], [9.909, 1.082, 16.209], [7.976, 6.097, 12.422], [3.23, 1.843, 17.938], [9.352, 4.389, 18.7], [1.748, 3.057, 12.243], [1.378, 7.305, 15.187], [2.357, 5.874, 16.2], [7.728, 2.825, 19.735], [0.348, 1.81, 12.809], [0.798, 4.38, 13.16], [6.53, 7.643, 19.912], [9.764, 3.349, 13.707], [9.437, 4.634, 16.536], [4.312, 0.619, 20.144], [0.075, 6.511, 13.731], [6.426, 5.37, 14.503], [2.234, 9.61, 18.66], [1.497, 10.109, 11.96], [5.518, 6.963, 12.534], [4.517, 1.044, 16.606]]}, "structure_after_r2SCAN": {"cell_angstrom": [10.5, 10.5, 29.0], "elements": "Si O Si O O O O O O Si O O O O Si Si O Si O Si O O O O Si O Si Si O O Si O O Si Si Si O O O Si O Si O O O Si Si Si Si O O O O O O O O O O O Si Si O O Si O O Si O O O O Hf O O O O O O O O O O O Hf Hf Hf O Hf O O O O O Hf Hf O O Hf O Hf O O O Hf O O O O Hf Hf O O Hf O O O O Hf Hf O O Hf Hf O O Hf O O Hf O O O Hf Hf O O O Hf O Hf O Hf O O O Ga O O O Ga O Sn O O O Ga Ga Sn O Sn O O O O Sn", "tags": "1110101011001010111000011000011000001001101011011110011011100010000111001111212221121112122211122121222212112221222121112112111221111221122122221111111111111111111111", "positions_angstrom": [[5.461, 8.315, 11.825], [10.58, 0.807, 10.278], [3.01, 9.684, 11.379], [9.895, 1.526, 6.193], [3.733, 0.599, 11.132], [2.95, 8.216, 5.471], [4.006, 8.824, 12.363], [3.954, 6.67, 8.895], [6.186, 4.195, 11.999], [7.124, 2.908, 11.588], [7.539, 0.433, 5.424], [5.524, 9.154, 5.396], [9.586, 8.377, 17.052], [8.316, 4.594, 7.836], [8.024, 9.441, 11.394], [4.426, 3.384, 8.718], [9.148, 4.535, 14.42], [7.22, 4.411, 8.995], [1.758, 2.72, 10.512], [0.412, 2.685, 6.736], [1.203, 8.597, 7.382], [1.874, 0.763, 8.36], [1.94, 2.366, 6.319], [7.715, 10.268, 10.033], [8.246, 6.352, 10.753], [10.326, 4.081, 6.171], [7.068, 9.426, 5.866], [8.041, 10.284, 8.465], [0.317, 2.795, 8.364], [5.425, 8.364, 10.186], [0.204, 0.322, 11.812], [9.375, 7.399, 7.416], [2.1, 6.208, 6.965], [9.219, 7.242, 5.799], [4.06, 9.236, 6.125], [2.875, 1.327, 7.17], [8.436, 2.647, 12.446], [3.12, 4.274, 8.39], [8.546, 5.795, 5.474], [4.458, 1.994, 11.524], [6.675, 9.303, 12.285], [1.636, 7.568, 6.192], [8.32, 7.93, 10.895], [5.764, 4.244, 8.365], [7.564, 3.226, 10.046], [6.542, 5.493, 12.863], [8.265, 1.59, 6.301], [4.176, 8.24, 9.14], [0.443, 6.662, 10.414], [3.597, 2.696, 12.721], [6.036, 1.707, 11.822], [0.289, 7.352, 5.266], [3.415, 0.221, 6.126], [7.091, 5.832, 9.8], [0.616, 6.802, 12.018], [9.588, 9.929, 8.13], [9.626, 5.731, 10.22], [4.492, 2.97, 10.248], [9.311, 10.063, 12.173], [7.849, 1.303, 7.88], [10.303, 8.498, 8.179], [2.657, 5.803, 8.44], [1.619, 5.919, 9.655], [7.112, 9.356, 7.498], [8.732, 4.411, 6.292], [4.313, 8.902, 7.676], [8.168, 8.371, 5.264], [1.046, 1.788, 9.402], [2.926, 8.894, 9.965], [0.148, 8.085, 9.698], [4.19, 2.051, 7.816], [7.878, 3.098, 5.8], [1.916, 0.102, 19.045], [2.162, 6.457, 17.16], [0.286, 4.976, 19.67], [3.747, 5.632, 15.07], [0.195, 3.34, 23.325], [4.654, 2.522, 18.574], [3.696, 3.34, 23.325], [0.196, 8.589, 23.326], [8.948, 0.931, 21.316], [8.57, 5.837, 17.03], [8.796, 7.442, 14.153], [7.196, 8.588, 23.325], [9.036, 8.993, 18.888], [4.367, 6.901, 16.651], [6.403, 3.62, 18.288], [3.698, 8.589, 23.325], [1.718, 6.368, 19.158], [5.447, 8.906, 21.506], [5.445, 0.933, 21.316], [8.948, 8.906, 21.505], [7.278, -0.514, 19.709], [7.962, 9.843, 15.454], [1.182, 8.423, 16.291], [1.946, 7.438, 22.896], [3.693, 6.149, 23.263], [4.774, 1.833, 15.255], [8.947, 2.189, 22.898], [7.0, 5.084, 19.627], [3.697, 4.774, 21.795], [7.199, 3.339, 23.326], [7.199, 6.147, 23.266], [3.698, 0.899, 23.272], [8.988, 5.772, 19.0], [1.946, 3.658, 21.507], [6.046, 7.6, 16.09], [3.035, 3.551, 16.265], [8.948, 3.653, 21.503], [5.447, 2.188, 22.899], [8.948, 7.438, 22.897], [0.921, 2.042, 18.929], [0.197, 6.147, 23.27], [3.698, -0.473, 21.8], [1.941, 6.184, 21.312], [2.927, 4.713, 19.29], [0.198, 0.898, 23.271], [4.426, 7.195, 18.706], [7.987, 7.945, 15.8], [5.072, 3.87, 15.456], [1.948, 0.936, 21.317], [7.636, 7.467, 19.081], [9.29, 1.752, 19.257], [1.947, 2.19, 22.9], [0.538, 4.192, 16.776], [-0.022, -0.29, 19.764], [2.603, 3.068, 18.109], [5.448, 3.656, 21.507], [5.448, 6.182, 21.314], [5.631, 0.633, 19.154], [5.188, 4.98, 17.205], [3.291, 8.859, 15.949], [6.979, 3.314, 16.424], [7.198, -0.476, 21.798], [0.196, 4.776, 21.796], [9.088, 0.483, 17.81], [5.546, -0.144, 17.396], [7.197, 0.897, 23.268], [0.198, -0.474, 21.799], [-0.198, 7.347, 19.26], [7.199, 4.773, 21.796], [8.95, 6.181, 21.314], [5.447, 7.439, 22.896], [1.948, 8.91, 21.508], [9.467, 2.142, 15.376], [0.544, -0.402, 15.616], [9.377, 0.356, 15.9], [8.125, 5.757, 12.302], [2.739, 0.997, 17.437], [8.842, 3.582, 18.382], [1.849, 2.972, 12.305], [0.866, 6.746, 14.94], [1.85, 5.053, 15.514], [7.148, 2.038, 19.326], [0.486, 1.627, 12.807], [0.993, 4.154, 13.541], [5.968, 6.812, 19.506], [9.774, 2.85, 13.654], [9.037, 3.945, 16.338], [3.772, -0.209, 19.735], [-0.448, 6.095, 13.508], [6.295, 5.062, 14.375], [1.687, 8.826, 18.21], [1.529, 9.885, 12.007], [5.739, 6.823, 12.401], [4.125, 0.22, 16.126]]}, "run_times": ["melt and quench of 2 cells with the learned potential PET-MAD, 64 runs (166 atoms): 2,485 to 5,979 s each on 4 vCPUs (AMD EPYC, Intel Xeon).", "r²SCAN relaxation, 128 runs (166 atoms): 150 to 1,558 s each on 16 vCPUs (AMD EPYC, Intel Xeon).", "HSE06 single point, 4 runs (166 atoms): 434 to 637 s each on 16 vCPUs (AMD EPYC)."]}